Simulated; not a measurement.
{"formula": "Fe2Ni3Zn", "space_group": "P4/mmm", "property": "magnetic moments under pressure", "method": {"name": "r²SCAN, from cells of slightly less and more volume with the shape and atoms relaxed, at 0 K", "program": "dft", "known_error": "In our tests of r²SCAN on three strongly magnetic metals, the net moment's fall with pressure was within 12% of the measured one in two of them, but three times too small in YFe₂, and in 29 crystals whose d ln m/d ln V was 1 or more, another meta-GGA found no magnetic order in half, and typically differed by a factor of two in the rest."}, "notes": ["The remaining notes are on the crystal's structure and ground state.", "r²SCAN puts the magnetic metals Cr, Fe and Co too low in energy beside many of their compounds, so one that has been made can seem unstable, most of all where that element is among its competing phases.", "r²SCAN can give a metal moments that are too large, or that the real one lacks, and can choose the wrong order."], "structure": {"cell": {"a": 2.557, "c": 10.387}, "sites": [["Fe", "2g", 0, 0, 0.1666], ["Ni", "1c", 0.5, 0.5, 0], ["Ni", "2h", 0.5, 0.5, 0.3317], ["Zn", "1b", 0, 0, 0.5]], "relaxed_in": "r²SCAN", "starting_structure": "a calculated one from the Alexandria database"}, "values": {"log_moment_slope_with_log_volume": 0.57, "hydrostatic_bulk_modulus_GPa": 184}, "ground_state": {"method": "r²SCAN", "program": "dft", "energy_above_hull_meV_per_atom": 19, "magnetic_order": "ferromagnetic"}, "notes_on_the_results": {"notes": ["With 2% less and more volume (steps of 0.02 in ln V), and the shape and atoms relaxed, in the same magnetic order, the pressure changes by +3.83 and −3.51 GPa, which is a bulk modulus of 184 GPa. Each 1% of volume changes a by 0.36% and c by 0.29%.", "The integral of the spin density's size, which is 1.42 μB per atom, changes by −1.19% when squeezed and by +1.08% when stretched, so d ln m/d ln V is 0.57. The net moment changes by −0.074 and +0.064 μB per formula unit."]}, "run_times": {"this_property": ["r²SCAN relaxation in a fixed cell, 5 runs (6 atoms, 1,350 k-points, spin-polarised): from 11 s (1 step) to 22 s (3 steps) on 16 vCPUs, summing to 77 s."]}}